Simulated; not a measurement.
{"formula": "K2Te", "space_group": "Fm-3m", "property": "point defect", "of": {"defect": "Pm on K's site"}, "method": {"name": "HSE06 supercell at one k-point, with the atoms held where r²SCAN+rVV10 left them after a search in PBEsol, and corrected for its size, with the 4f electrons of Pm held in the core, as many as Pm³⁺ has", "program": "VASP 6.6.1, with our DFT code for the band gap and the permittivities, and pydefect 0.10.1 for the correction", "known_error": "This sort of defect wasn't checked systematically, but donors' levels deeper than 0.1 eV were 0.3 eV from measured ones on average, and anion vacancies' 0.5 eV; any level at which the 4f shell of Pm gains or loses an electron is missing, and so is any charge that needs one."}, "notes": ["Charges from +2 to 0 were calculated, in a supercell of 48 atoms whose images lie 14.1 Å apart. There, at one mean-value k-point, away from Γ, VASP relaxed ten defect structures with PBEsol, and then, with r²SCAN+rVV10, the best at each charge that the defect held. A relaxation stops, often at its first step in the second functional, once it is predicted to gain under 4 meV more in the first or 8 meV in the second, and that gain is counted. One that runs out of steps may have up to 50 meV left. The size correction (after Kumagai and Oba) uses a static permittivity of 5.4.", "The 4f electrons of Pm are held in the core, so any band edge, level or trapping that they would bring is left out.", "Only the nearest neighbours are listed, so longer bonds may be left out.", "The remaining notes are on the crystal's structure and ground state.", "The gap in r²SCAN+rVV10 is typically 20 to 30% too narrow, by our tests.", "With spin–orbit coupling a gap in r²SCAN+rVV10 is usually too narrow, so it needn't be nearer the real one than the gap without."], "caution": "Some of these results are doubtful; see the notes after them.", "values": {"host_band_gap_eV": 2.99, "stable_charges": [2, 1, 0], "further_charges_may_be_stable": true, "transition_levels": [{"charges": "+2/+1", "above_valence_band_eV": 2.26, "below_conduction_band_eV": 0.74}, {"charges": "+1/0", "above_valence_band_eV": null, "below_conduction_band_eV": null}]}, "structure": {"cell": {"a": 8.12}, "sites": [["K", "8c", 0.25, 0.25, 0.25], ["Te", "4a", 0, 0, 0]], "relaxed_in": "r²SCAN+rVV10", "starting_structure": "a measured one from the Crystallography Open Database"}, "ground_state": {"method": "r²SCAN+rVV10", "program": "our DFT code", "energy_above_hull_meV_per_atom": 0, "magnetic_order": "none"}, "notes_on_the_results": {"notes": ["VASP then ran HSE06 on two of the defect's structures and on the perfect cell, with the atoms held. Those are the states that were stable in r²SCAN or might become so, and the hybrid hasn't tested any other charge. The valence-band top is the perfect cell's highest level, moved by r²SCAN's step from its k-point to the true top, and the gap of 3.0 eV is HSE06's by our DFT code. These values leave out spin–orbit coupling, which narrows the ground state's gap by 0.21 eV.", "As the Fermi level rises through the gap, the defect's charge goes from +2 to +1, then 0. (+2/+1) lies 2.26 eV above the valence-band top and 0.74 eV below the conduction-band bottom. (+1/0) isn't settled: at a charge of 0, a further electron may well be held like the one before it, but this method can't show by how much. It isn't known whether the defect can turn negative.", "Counting from the valence-band top, the study from r²SCAN+rVV10's energies, in the same gap, has (+2/+1) at 1.85 eV; (+1/0) not settled. That study's energy at a charge of +1 isn't plain r²SCAN's, whose self-interaction tends to spread a carrier. The trapped electron's energy is taken from its orbital, as calculated in the same structure without that carrier. Not all of that study's levels are settled.", "At a charge of +2, it has 4 Te at 3.08 to 3.12 Å and 4 K at 4.23 to 4.26 Å, where K had 4 Te at 3.52 Å and 6 K at 4.06 Å (of which 2 K are now 4.28 Å away). At a charge of +1, with one unpaired electron and 85% of the atoms' spin on one Pm, it has 4 Te at 3.17 Å and 6 K at 4.14 to 4.21 Å, where K had 4 Te at 3.52 Å and 6 K at 4.06 Å.", "With self-interaction taken out, the study in r²SCAN traps an electron 1.15 eV from the conduction-band bottom, at a charge of +1. Methods can differ by half an eV or more on such a carrier, even on one structure.", "HSE06 often makes so wide a gap too narrow, by a few tenths of an eV or, in the widest, by over 2 eV, so levels may lie further from one edge or both than is given, and one just inside the true gap may be missed.", "Another form of this crystal is 1 meV per atom lower, so this one may be unstable to a distortion that this supercell can't hold."]}, "run_times": {"this_property": ["Our DFT code, r²SCAN single point, 2 runs (3 atoms): 4 s (4×4×4 k-mesh) and 4 s (7×7×7 k-mesh) on 4 vCPUs (AMD EPYC).", "Our DFT code, r²SCAN single point with band energies, 2 runs (3 atoms, 4×4×4 k-mesh): 3 s (bands at 12 k-points) and 4 s (bands at 33 k-points) on 4 vCPUs (AMD EPYC).", "Our DFT code, HSE06 single point with band energies (3 atoms, 4×4×4 k-mesh, bands at 1 k-point): 10 s on 16 vCPUs (AMD EPYC).", "Our DFT code, r²SCAN single point with band energies (3 atoms, 5×5×5 k-mesh, bands at 4 k-points): 5 s on 4 vCPUs (AMD EPYC).", "Our DFT code, r²SCAN DFPT Γ-point phonons, permittivity and Born charges with their ground state (3 atoms, 5×5×5 k-mesh, further k-points of its own for the field's response): 17 s on 4 vCPUs (AMD EPYC).", "pydefect, finite-size charge corrections, 11 runs: 2 to 3 s each on 4 vCPUs, summing to 25 s.", "Its runs, timed or not, include those on the perfect crystal, and the semilocal search for the defect's structures."]}}